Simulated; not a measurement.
{"formula": "Cs4Pb3Cl10", "space_group": "I4/mmm", "property": "refractive index and optical absorption", "method": {"name": "r²SCAN+rVV10 by independent particles, moved to HSE06's gap, without excitons, local fields, phonons or spin–orbit coupling", "program": "dft", "known_error": "In our tests on 54 crystals with direct gaps over 1.2 eV, it missed the refractive index measured below the gap by 3% on average, while Abbe numbers were about a quarter too high, and absorption near the edge was often only half the measured."}, "notes": ["If p, d or f levels of Pb form a band edge, spin–orbit coupling mixes them, which can shrink the spread between polarisations.", "The onsets share the error of HSE06's gap. In our tests on ten halides of Tl or Pb, HSE06 without spin–orbit coupling missed the measured gap by 0.3 eV on average, either way.", "If this is a halide perovskite, its gap with the coupling is far too narrow: in our tests by 0.5 eV with germanium, and in static cubic cells by 1.1 to 2.1 with tin and 1.5 with lead.", "Coordinates of k are in the reciprocal axes of the conventional cell.", "The remaining notes are on the crystal's structure and ground state.", "Without spin–orbit coupling, the gap in r²SCAN+rVV10 of a halide of Tl or Pb is typically about 10% too narrow.", "With spin–orbit coupling a gap in r²SCAN+rVV10 is usually too narrow, so it needn't be nearer the real one than the gap without."], "caution": "Some of these results are doubtful; see the notes after them.", "structure": {"cell": {"a": 5.616, "c": 39.421}, "sites": [["Cs", "4e", 0, 0, 0.3005], ["Cs", "4e", 0, 0, 0.4312], ["Pb", "2a", 0, 0, 0], ["Pb", "4e", 0, 0, 0.1439], ["Cl", "4c", 0, 0.5, 0], ["Cl", "4e", 0, 0, 0.0714], ["Cl", "4e", 0, 0, 0.2151], ["Cl", "8g", 0, 0.5, 0.1393]], "relaxed_in": "r²SCAN+rVV10", "starting_structure": "a calculated one from the Alexandria database"}, "values": {"refractive_index_at_long_wavelengths": 1.87, "electronic_permittivity": 3.48, "refractive_index_at_589_nm": 1.95, "refractive_index_at_589_nm_by_polarisation": {"across c": 1.96, "along c": 1.92}, "birefringence_at_long_wavelengths": 0.019, "birefringence_at_589_nm": 0.039, "abbe_number": 12, "onset_of_direct_absorption_at_1_per_μm_eV": 2.96, "onset_above_band_gap_eV": 0.0, "onset_of_direct_absorption_at_10_per_μm_eV": 3.72, "direct_absorption_at_589_nm_per_μm": 0, "efficiency_of_an_ideal_solar_cell_0.5_μm_thick_by_direct_absorption_percent": 4.9}, "ground_state": {"method": "r²SCAN+rVV10", "program": "dft", "energy_above_hull_meV_per_atom": 25, "magnetic_order": "none"}, "notes_on_the_results": {"notes": ["Every transition is moved up by 0.37 eV, which makes the least direct gap 2.96 eV, as in HSE06. That is also its band gap.", "The transition across r²SCAN+rVV10's least direct gap, at the zone-boundary point k = (0.5, 0.5, 0), is allowed: its Kane energy 2|p|²/m is 3.11 eV, as a mean over polarisations (4.7 across c and 0.00 along c). Another strong transition lies only 0.04 eV higher, and isn't counted.", "Some polarisation reaches 1 per μm at 2.96 eV, and at 3.35 eV all of them do, a spread of 0.39 eV. By axis, it is first reached at 2.96 eV across c and 3.35 eV along c.", "Up to 10 eV, the mean ε₂, smoothed by 0.1 eV, has peaks of 2.6 at 4.8 eV, 2.6 at 5.5 eV, 3.3 at 6.1 eV and 3.0 at 9.1 eV.", "Sunlight (AM1.5G) offers 2.1 mA/cm² above the band gap of 2.96 eV, of which a film 500 nm thick on a mirror, with no reflection at its front, absorbs 2.0. With only the radiative loss of a perfect absorber with that gap, a film's efficiency would be 4.9%.", "Spin–orbit coupling, which is left out, narrows the least direct gap by 1.10 eV, and may move the onsets by as much. The absorption at 589 nm could then be much stronger. The Abbe number would be lower, with the edge so near to blue light. A solar cell's efficiency could be far from this one."]}, "run_times": {"this_property": ["HSE06 single point with band energies (17 atoms, 25 k-points, bands at 2 k-points): 13 s on 16 vCPUs (AMD EPYC).", "r²SCAN+rVV10 single point with independent-particle optics (17 atoms, 25 k-points, 179 bands, k·p interpolation between the k-points): 73 s on 4 vCPUs (Intel Xeon).", "r²SCAN+rVV10 single point with independent-particle optics (17 atoms, 25 k-points, 1 k-point for the optics, 42 empty bands): 59 s on 4 vCPUs (Intel Xeon).", "Together these used 12 vCPU-minutes."]}}